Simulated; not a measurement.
{"formula": "NbO2", "space_group": "P2_1/c", "property": "point defect", "of": {"defect": "N on O's site", "site": ["O", "4e", 0.1242, 0.7281, 0.404]}, "method": {"name": "HSE06 supercell at one k-point, with the atoms held where r²SCAN left them after a search in PBEsol, and corrected for its size", "program": "VASP 6.6.1, with our DFT code for the band gap and the permittivities, and pydefect 0.10.1 for the correction", "known_error": "Only two deep acceptors' levels were checked, which were 0.06 and 0.13 eV deeper than measured."}, "notes": ["Only the nearest neighbours are listed, so longer bonds may be left out."], "caution": "Some of these results are doubtful; see the notes after them.", "structure": {"cell": {"a": 5.692, "b": 4.845, "c": 5.7, "beta": 116.53}, "sites": [["Nb", "4e", 0.2309, 0.0227, 0.2156], ["O", "4e", 0.1242, 0.7281, 0.404], ["O", "4e", 0.4045, 0.1997, 0.6083]], "relaxed_in": "r²SCAN", "starting_structure": "a calculated one from the Open Quantum Materials Database"}, "values": {"host_band_gap_eV": 1.18, "stable_charges": null, "transition_levels": [{"charges": "+1/-1", "above_valence_band_eV": null, "below_conduction_band_eV": null}]}, "ground_state": {"method": "r²SCAN", "program": "our DFT code", "energy_above_hull_meV_per_atom": 0, "magnetic_order": "none"}, "notes_on_the_results": {"notes": ["Charges from +1 to −1 were calculated, in a supercell of 72 atoms whose images lie 9.7 Å apart. There, at one mean-value k-point, away from Γ, VASP relaxed eight defect structures with PBEsol, and then, with r²SCAN, the best at each charge that the defect held. A relaxation stops, often at its first step in the second functional, once it is predicted to gain under 4 meV more in the first or 8 meV in the second, and that gain is counted. One that runs out of steps may have up to 50 meV left. The size correction (after Kumagai and Oba) uses a static permittivity of 20 to 34 by axis. Of two sites it is on the one that is lowest at a charge of −1, by 0.37 eV in PBEsol. Its other charges were started only there, and on another site its levels may differ.", "VASP then ran HSE06 on two of the defect's structures and on the perfect cell, with the atoms held. Those are the states that were stable in r²SCAN or might become so, and the hybrid hasn't tested any other charge. The valence-band top is the perfect cell's highest level, moved by r²SCAN's step from its k-point to the true top, and the gap of 1.2 eV is HSE06's by our DFT code.", "As the Fermi level rises through the gap, the defect's charge seems to go from +1 to −1. (+1/−1) isn't settled: at a charge of 0, not every starting structure settled in the search for a distortion that traps its electron. Whatever that state's energy, the charges +1 and −1 cross 0.63 eV above the valence-band top and 0.55 eV below the conduction-band bottom, so the donor level is at least that deep. The charge of −1 may not be stable at all, since the state at a charge of 0 may lie lower.", "Counting from the valence-band top, the study from r²SCAN's energies, in the same gap, has (+1/−1) unsettled at 0.69 eV.", "At a charge of −1, it has 3 Nb at 1.94 to 2.09 Å, where O had 3 Nb at 2.01 to 2.08 Å. At a charge of +1, it has 3 Nb at 1.93 to 2.12 Å, where O had 3 Nb at 2.01 to 2.08 Å.", "Not every starting structure settled in the search for a distortion that traps an electron at a charge of +1, so a lower state at a charge of 0 may have been missed.", "Another form of this crystal is 1 meV per atom lower, so this one may be unstable to a distortion that this supercell can't hold.", "The remaining notes are on the crystal's structure and ground state.", "In r²SCAN, a gap as narrow as this crystal's is often half the real one, or less."]}, "run_times": {"this_property": ["Our DFT code, r²SCAN single point (12 atoms, 64 k-points): 7 s on 4 vCPUs (AMD EPYC).", "Our DFT code, HSE06 single point with band energies (12 atoms, 126 k-points, bands at 3 k-points): 90 s on 16 vCPUs (AMD EPYC).", "Our DFT code, r²SCAN single point with band energies (12 atoms, 126 k-points, bands at 4 k-points): 9 s on 4 vCPUs (AMD EPYC).", "Our DFT code, r²SCAN DFPT Γ-point phonons, permittivity and Born charges with their ground state (12 atoms, 160 k-points, further k-points of its own for the field's response): 63 s on 16 vCPUs (AMD EPYC).", "pydefect, finite-size charge corrections, 9 runs: 2 to 3 s each on 4 vCPUs, summing to 22 s.", "Its runs, timed or not, include those on the perfect crystal, and the semilocal search for the defect's structures."]}}